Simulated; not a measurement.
{"material": "Al3Hf", "space_group": "I4/mmm (139)", "method": "Plane-wave PAW DFT in our DFT code, on a perfect, fully ordered crystal, which may really be disordered, or stable only at another pressure or temperature. The main method, r²SCAN, relaxed it at 0 K within its space group, and searched its primitive cell for a lower electronic or magnetic state. Its Fermi surface is in r²SCAN, PBEsol, LAK (the meta-GGA of Lebeda, Aschebrock and Kümmel), HSE06 and r²SCAN with spin–orbit coupling, all from that structure and any moments, with no further search. Spin–orbit coupling is left out unless it's named. The interpolated bands were cut into sheets at a row of energies, for a thermal mean at 295 K, and Chambers's formula was summed over the electrons' semiclassical orbits on them, without magnetic breakdown. Except in any section on phonons, the scattering isn't calculated. Every state is assumed to have either the same mean free path λ or the same relaxation time, whose size then cancels from the weak-field Hall coefficient.", "definitions": "The Hall tensor R is that of E = (R B) × J, and is negative for electrons. Its mean is a third of its trace. The Hall density is 1/|eR|, from that mean, and counts the carriers only for a single round pocket. ρλ is the resistivity times an equal path, and its mean is that of the mean conductivity. The Hall mobility is the size of the mean R over the mean resistivity, so in an anisotropic metal it mixes directions. It's left out where the anisotropy is extreme, or puts it above the mobility for every choice of axes. The ballistic conductance is per area of the named plane. x lies along a, y in the plane of a and b, and z at right angles to both.", "tests": "Our tests, as shares of a Hall tensor's largest component (or of 0.5e-10 m³/C, if that is more), for assumed scattering: in the main method, finer meshes and sheets moved about 4,000 metals' tensors at 0 K by a median 0.3%, about one in 100 by over 10%, and the worst by 56%. Our own sum over the triangles stands in for the orbits where the usual sheets failed, where ρλ differs over tenfold between directions, or where the tensors at 0 and 295 K lie very far apart. In PBEsol, VASP with BoltzTraP2 repeated 131 cells of up to 8 atoms within a median 2.5% for equal paths and 5% for equal times, though a tenth were over about 20% off, and the worst 73%. The finer settings moved the mean transverse magnetoresistance at 100 T nm by a median 0.3% of itself and up to 20%, where it's over 0.001%. HSE06's k-mesh is twice as coarse as the others', and neither it nor the phonons' meshes were tested.", "lab_check": "Our Hall coefficients missed their lab check, which was fixed beforehand for equal paths. In 15 nonmagnetic compounds at room temperature, two of them silicides and none an aluminide, the main method's differed from the measured ones by a median 59%, with one sign wrong, and 5 of 14 elements' signs were wrong too. For equal times the compounds' differed by 57%, with no sign wrong. With the phonons' own scattering they differed by 39%, with no sign wrong, in the 14 that gave a value. Most of the measurements are of films or were read off figures, and three doubtful ones were left out. Other studies of three of our worst misses, which we looked for only afterwards, differ from those used by up to tenfold and lie nearer to ours, so these figures may overstate our errors up to twofold.", "series": ["The Al–Hf system: Hall coefficients", "Crystals in I4/mmm with 1+2 Al and 1 X in the primitive cell: Hall coefficients"], "doubts": ["Some of these results are doubtful; see the notes after them."], "with_the_phonons'_scattering": {"method": "The linearised Boltzmann equation was solved at 295 K, at each functional's own 0 K lattice and without spin–orbit coupling, with harmonic phonons and their couplings from density-functional perturbation theory. It leaves out thermal expansion, anharmonicity, defects and all other scattering. The mean free path is ρλ over the resistivity, averaged over three axes.", "by_method": {"r²SCAN": {"Hall_coefficient_1e-10_m3_C": {"field along a": 0.015, "field along c": 1.69, "mean": 0.572}, "resistivity_uohm_cm": {"along a": 9.09, "along c": 9.86, "mean": 9.34}, "mean_free_path_nm": 16.3, "Hall_mobility_cm2_V_s": 6.1, "cell_lengths_A": [3.922, 3.922, 8.856]}, "PBEsol": {"Hall_coefficient_1e-10_m3_C": {"field along a": -0.037, "field along c": 1.63, "mean": 0.519}, "resistivity_uohm_cm": {"along a": 9.52, "along c": 10.2, "mean": 9.73}, "mean_free_path_nm": 15.6, "Hall_mobility_cm2_V_s": 5.3, "cell_lengths_A": [3.913, 3.913, 8.834]}, "RPBE": {"Hall_coefficient_1e-10_m3_C": {"field along a": 0.173, "field along c": 1.63, "mean": 0.66}, "resistivity_uohm_cm": {"along a": 10.3, "along c": 11.1, "mean": 10.5}, "mean_free_path_nm": 14.7, "Hall_mobility_cm2_V_s": 6.3, "cell_lengths_A": [3.974, 3.974, 8.966]}}, "the_resistivity's_lab_check": "This method missed its lab check. At room temperature the main method differed from the measured phonon-limited resistivities of 10 compounds by a factor of 1.6 on average (7 too low). Studies of one compound can differ by 70%. It differed from 16 less certain values, most of which include defects' resistance, by a factor of 1.9 on average (15 too low)."}, "Hall_coefficient_at_295_K_for_assumed_scattering_1e-10_m3_C": {"r²SCAN": {"equal_mean_free_paths": {"field along a": 2.25, "field along c": 2.66, "mean": 2.39}, "equal_relaxation_times": {"field along a": -0.459, "field along c": 1.09, "mean": 0.057}}, "PBEsol": {"equal_mean_free_paths": {"field along a": 2.26, "field along c": 2.67, "mean": 2.4}, "equal_relaxation_times": {"field along a": -0.441, "field along c": 1.01, "mean": 0.043}}, "LAK": {"equal_mean_free_paths": {"field along a": 2.27, "field along c": 2.56, "mean": 2.37}, "equal_relaxation_times": {"field along a": -0.364, "field along c": 1.01, "mean": 0.094}}, "HSE06": {"equal_mean_free_paths": {"field along a": 2.26, "field along c": 2.62, "mean": 2.38}, "equal_relaxation_times": {"field along a": -0.551, "field along c": 1.07, "mean": -0.011}}, "r²SCAN with spin–orbit coupling": {"equal_mean_free_paths": {"field along a": 2.25, "field along c": 2.66, "mean": 2.39}, "equal_relaxation_times": {"field along a": -0.428, "field along c": 1.11, "mean": 0.084}}}, "its_mean_for_equal_paths": {"sign": "All 5 methods with a value have it positive, though they share that assumption.", "range_across_methods_1e-10_m3_C": 0.03, "as_percent_of_their_mean_size": 1.3}, "from_that_mean": {"r²SCAN": {"sign": "as of holes", "Hall_density_1e22_per_cm3": 2.61, "Hall_density_per_atom": 0.445, "Hall_mobility_for_each_nm_of_path_cm2_V_s": 1.57}, "PBEsol": {"sign": "as of holes", "Hall_density_1e22_per_cm3": 2.61, "Hall_density_per_atom": 0.444, "Hall_mobility_for_each_nm_of_path_cm2_V_s": 1.57}, "LAK": {"sign": "as of holes", "Hall_density_1e22_per_cm3": 2.63, "Hall_density_per_atom": 0.449, "Hall_mobility_for_each_nm_of_path_cm2_V_s": 1.56}, "HSE06": {"sign": "as of holes", "Hall_density_1e22_per_cm3": 2.62, "Hall_density_per_atom": 0.447, "Hall_mobility_for_each_nm_of_path_cm2_V_s": 1.55}, "r²SCAN with spin–orbit coupling": {"sign": "as of holes", "Hall_density_1e22_per_cm3": 2.61, "Hall_density_per_atom": 0.445, "Hall_mobility_for_each_nm_of_path_cm2_V_s": 1.55}}, "by_band_in_r²SCAN_for_equal_paths": {"about": "The bands near the Fermi level, upwards in energy, but for those with next to no part. Two that a screw axis sticks together on a face of the zone count as one.", "bands": [{"percent_of_the_conductivity": 4.0, "part_of_the_mean_Hall_coefficient_1e-10_m3_C": 1.04}, {"percent_of_the_conductivity": 24.4, "part_of_the_mean_Hall_coefficient_1e-10_m3_C": 1.38}, {"percent_of_the_conductivity": 71.6, "part_of_the_mean_Hall_coefficient_1e-10_m3_C": -0.025}]}, "magnetoresistance": {"about": "The rise of the resistivity in a field, in % and to no finer than 0.001, for equal paths. It depends only on the field times the path. A mean is over fields and currents along x, y and z. These values have no lab check.", "transverse_mean": {"r²SCAN": {"100 T nm": 0.59, "1000 T nm": 24.0}, "PBEsol": {"100 T nm": 0.61, "1000 T nm": 24.0}, "LAK": {"100 T nm": 0.6, "1000 T nm": 24.0}, "HSE06": {"100 T nm": 0.56, "1000 T nm": 24.0}, "r²SCAN with spin–orbit coupling": {"100 T nm": 0.53, "1000 T nm": 23.0}}, "longitudinal_mean": {"r²SCAN": {"100 T nm": 0.26, "1000 T nm": 9.2}, "PBEsol": {"100 T nm": 0.27, "1000 T nm": 9.5}, "LAK": {"100 T nm": 0.26, "1000 T nm": 9.1}, "HSE06": {"100 T nm": 0.23, "1000 T nm": 9.0}, "r²SCAN with spin–orbit coupling": {"100 T nm": 0.2, "1000 T nm": 8.6}}, "in_r²SCAN_at_100_T_nm": {"field along x": {"current along x": 0.28, "current along y": 0.62, "current along z": 0.61}, "field along y": {"current along x": 0.62, "current along y": 0.28, "current along z": 0.61}, "field along z": {"current along x": 0.55, "current along y": 0.55, "current along z": 0.21}}}, "Fermi_surface": {"r²SCAN": {"rho_lambda_1e-16_ohm_m2": {"along a": 14.8, "along c": 16.0, "mean": 15.2}, "mean_speed_1e5_m_s": 7.79, "ballistic_conductance_1e15_S_m2": {"(001)": 0.471, "(100)": 0.52, "(110)": 0.465, "(101)": 0.515, "(111)": 0.473}}, "PBEsol": {"rho_lambda_1e-16_ohm_m2": {"along a": 14.9, "along c": 16.0, "mean": 15.2}, "mean_speed_1e5_m_s": 7.22, "ballistic_conductance_1e15_S_m2": {"(001)": 0.471, "(100)": 0.52, "(110)": 0.462, "(101)": 0.515, "(111)": 0.471}}, "LAK": {"rho_lambda_1e-16_ohm_m2": {"along a": 14.8, "along c": 15.9, "mean": 15.1}, "mean_speed_1e5_m_s": 8.15, "ballistic_conductance_1e15_S_m2": {"(001)": 0.474, "(100)": 0.522, "(110)": 0.467, "(101)": 0.516, "(111)": 0.476}}, "HSE06": {"rho_lambda_1e-16_ohm_m2": {"along a": 14.9, "along c": 16.3, "mean": 15.3}, "mean_speed_1e5_m_s": 8.84, "ballistic_conductance_1e15_S_m2": {"(001)": 0.465, "(100)": 0.517, "(110)": 0.464, "(101)": 0.511, "(111)": 0.47}}, "r²SCAN with spin–orbit coupling": {"rho_lambda_1e-16_ohm_m2": {"along a": 15.1, "along c": 16.1, "mean": 15.4}, "mean_speed_1e5_m_s": 7.76, "ballistic_conductance_1e15_S_m2": {"(001)": 0.468, "(100)": 0.514, "(110)": 0.46, "(101)": 0.508, "(111)": 0.467}}}, "at_0_K": {"Hall_coefficient_1e-10_m3_C": {"r²SCAN": {"equal_mean_free_paths": {"field along a": 2.25, "field along c": 2.66, "mean": 2.38}, "equal_relaxation_times": {"field along a": -0.467, "field along c": 1.08, "mean": 0.049}}}, "largest_change_of_a_component_with_finer_meshes_and_sheets_in_r²SCAN": {"equal_mean_free_paths": {"1e-10_m3_C": 0.004, "percent_of_the_largest_component": 0.1}, "equal_relaxation_times": {"1e-10_m3_C": 0.005, "percent_of_the_largest_component": 0.5}}}, "copper_calculated_likewise": {"Hall_coefficient_at_295_K_1e-10_m3_C": {"with_the_phonons'_scattering": {"r²SCAN": -0.399, "PBEsol": -0.389, "RPBE": -0.477}, "equal_mean_free_paths": {"r²SCAN": -0.357, "PBEsol": -0.358, "LAK": -0.35, "HSE06": -0.375}, "equal_relaxation_times": {"r²SCAN": -0.452, "PBEsol": -0.453, "LAK": -0.444, "HSE06": -0.472}}, "transverse_magnetoresistance_at_100_T_nm_percent": {"r²SCAN": 0.027, "PBEsol": 0.027, "LAK": 0.027, "HSE06": 0.028}}, "structure_in_r²SCAN": {"conventional_cell": {"lengths_A": [3.922, 3.922, 8.8561], "angles_deg": [90.0, 90.0, 90.0]}, "primitive_vectors_A": [[-1.961, 1.961, 4.4281], [1.961, -1.961, 4.4281], [1.961, 1.961, -4.4281]], "fractional_sites": [["Hf", 0.0, 0.0, 0.0], ["Al", 0.5, 0.5, 0.0], ["Al", 0.25, 0.75, 0.5], ["Al", 0.75, 0.25, 0.5]]}, "notes_on_the_results": {"doubts": ["For a field along at least one axis, the Hall coefficient's sign depends on the scattering."]}, "run_times": ["r²SCAN relaxation of the crystal, with a search for lower electronic states, in our DFT code (4 atoms): 205 s on 16 vCPUs (AMD EPYC).", "r²SCAN Fermi sheets at 295 K, with their orbits in a magnetic field, in our DFT code (4 atoms): 84 s on 16 vCPUs (AMD EPYC).", "r²SCAN Fermi sheets at 0 K, with their orbits in a magnetic field, in our DFT code, 2 runs (4 atoms): 24 to 26 s each on 16 vCPUs (AMD EPYC 9R45, Intel Xeon).", "PBEsol Fermi sheets at 295 K, with their orbits in a magnetic field, in our DFT code (4 atoms): 48 s on 16 vCPUs (AMD EPYC).", "LAK Fermi sheets at 295 K, with their orbits in a magnetic field, in our DFT code (4 atoms): 155 s on 16 vCPUs (AMD EPYC 9755).", "HSE06 Fermi sheets at 295 K, with their orbits in a magnetic field, in our DFT code (4 atoms): 103 s on 16 vCPUs (AMD EPYC 9755).", "r²SCAN with spin–orbit coupling Fermi sheets at 295 K, with their orbits in a magnetic field, in our DFT code (4 atoms): 52 s on 16 vCPUs (AMD EPYC).", "r²SCAN phonons and their Hall coefficient, in our DFT code (4 atoms): 2,006 s on 32 vCPUs (Intel Xeon).", "PBEsol relaxation of the crystal, with a search for lower electronic states, in our DFT code (4 atoms): 96 s on 32 vCPUs (AMD EPYC).", "PBEsol phonons and their Hall coefficient, in our DFT code (4 atoms): 2,730 s on 32 vCPUs (Intel Xeon).", "RPBE relaxation of the crystal, with a search for lower electronic states, in our DFT code (4 atoms): 106 s on 32 vCPUs (AMD EPYC).", "RPBE phonons and their Hall coefficient, in our DFT code (4 atoms): 879 s on 32 vCPUs (AMD EPYC)."]}